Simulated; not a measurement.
{"formula": "Tl3Np3ZrS8", "space_group": "R-3m", "property": "relaxed structure and formation energy", "method": {"name": "r²SCAN+rVV10", "program": "dft", "known_error": "On compounds of Pa to Cm in our tests, with or without rVV10, it missed over 50 measured formation enthalpies by 0.07 to 0.08 eV per atom and 147 volumes by 2.2% on average."}, "notes": ["A learned potential took the relaxation's first steps, and DFT finished it. No distortion of lower symmetry was looked for, except any that an order of spins or orbitals brings, so the crystal may be unstable against one.", "The values with spin–orbit coupling rest on a further run, with no atom moved and the spins started along c. All the others leave it out. With Pa to Cm we haven't tested the coupling's effect on the formation energy against measurement, and it can differ much between functionals and between programs.", "The hull is built from a list of measured and predicted phases of these elements, in the same method. Most of those were relaxed by a learned potential and then loosely by DFT, which in a few left the potential's cell as it was.", "In our tests the cohesive energies of 22 transition metals missed by 0.4 eV per atom on average, and a compound carries its elements' errors in proportion.", "In our tests the cohesive energies of Th to Cm missed by up to 1 eV per atom.", "Without spin–orbit coupling, which lowers free atoms of Tl, Pb, Bi and Po, the cohesive energy is too high.", "A label such as S1 counts that element's sites, in the structure's order.", "Our list of phases has no other structure of this formula, so none was compared.", "A partly filled 5f shell has several states in r²SCAN, and a calculation can end in one that is up to 0.1 eV per atom above the lowest, with another gap and another ranking of the magnetic orders.", "The moments on neptunium are the spins alone, without the orbital moment, which opposes the spin and is usually as large or larger. The real moments on neptunium, and their order, may be quite different, or they may vanish.", "Neptunium has no stable isotope, so this crystal is radioactive.", "With spin–orbit coupling a gap in r²SCAN+rVV10 is usually too narrow, so it needn't be nearer the real one than the gap without.", "r²SCAN+rVV10 can choose the wrong magnetic order, or give one to a crystal that really has none."], "caution": "Some of these results are doubtful; see the notes after them.", "structure": {"cell": {"a": 8.034, "c": 22.322}, "sites": [["Tl", "9d", 0.5, 0, 0.5], ["Np", "9e", 0.5, 0, 0], ["Zr", "3a", 0, 0, 0], ["S", "6c", 0, 0, 0.2655], ["S", "18h", 0.1556, 0.8444, 0.0649]], "relaxed_in": "r²SCAN+rVV10", "before_relaxation": {"source": "a calculated one from the Alexandria database", "space_group": "R-3m", "cell": {"a": 7.917, "c": 22.804}, "sites": [["Tl", "9d", 0.5, 0, 0.5], ["Np", "9e", 0.5, 0, 0], ["Zr", "3a", 0, 0, 0], ["S", "6c", 0, 0, 0.2682], ["S", "18h", 0.1595, 0.8405, 0.0637]]}}, "values": {"formation_energy_eV_per_atom": -1.548, "energy_above_hull_meV_per_atom": 45, "cohesive_energy_eV_per_atom": 5.04, "band_gap_eV": 0.2, "gap_is_direct": true, "least_direct_gap_eV": 0.2, "density_g_per_cm3": 6.68, "volume_Å3_per_atom": 27.73, "magnetic_order": "ferromagnetic", "kind_of_order_is_decided_in_this_method": false, "net_moment_μB_per_formula_unit": 12.0, "formation_energy_with_spin_orbit_eV_per_atom": -1.48, "band_gap_with_spin_orbit_eV": 0.0, "dimensions_of_bonding": 3, "is_polar": false, "nearest_neighbours_Å": {"Zr–S": 2.6, "Np–S": 2.77, "Tl–S": 3.19}, "neighbours": {"Tl": "6 S (4 at 3.19 and 2 at 3.20 Å) [TlS₆ octahedron, angles 72 to 108°]", "Np": "6 S (2 at 2.77 and 4 at 2.80 Å) [NpS₆ octahedron, angles 80 to 100°]", "Zr": "6 S at 2.60 Å [ZrS₆ octahedron]", "S1": "3 Np at 2.77 Å and 3 Tl at 3.20 Å", "S2": "1 Zr at 2.60 Å, 2 Np at 2.80 Å and 2 Tl at 3.19 Å"}, "lowest_mixture_of_other_formulas": [{"formula": "Tl4ZrS4", "space_group": "P-1", "share_of_atoms": 0.45, "formation_energy_eV_per_atom": -0.948, "structure_is_from": "the Materials Project"}, {"formula": "Np2S3", "space_group": "Pnma", "share_of_atoms": 0.417, "formation_energy_eV_per_atom": -2.137, "structure_is_from": "the Materials Project"}, {"formula": "Np2ZrS5", "space_group": "Pnma", "share_of_atoms": 0.133, "formation_energy_eV_per_atom": -2.065, "structure_is_from": "Alexandria"}], "energy_above_that_mixture_meV_per_atom": 45}, "notes_on_the_results": {"notes": ["Another state ties with parallel spins, which are shown by convention.", "Through its 6 S, Tl shares edges with 4 Tl, 4 Np and 2 Zr, and corners with 6 Np. Through its 6 S, Np shares edges with 4 Tl, 4 Np and 2 Zr, and corners with 6 Tl. Through its 6 S, Zr shares edges with 6 Tl and 6 Np.", "The formation energy is relative to hcp Tl, α-Np, ω-Zr (lower in r²SCAN+rVV10 than its usual form) and orthorhombic S₈.", "The magnetic order is undecided, since the lowest states are too close to rank with confidence.", "The gap depends on the order: in r²SCAN+rVV10 and on the same k-points, another state, with opposed spins and no net moment, has a gap that is 0.07 eV wider.", "The band gap is direct, at the zone-boundary point k = (0, 0, 1.5). Both edges of the gap belong to the majority spin. r²SCAN puts the filled 5f levels of neptunium too high and the empty ones too low, so the real gap may be much wider than r²SCAN's. Here k is in the reciprocal axes of the conventional cell.", "With spin–orbit coupling any gap is at most 0.02 eV.", "A run with spin–orbit coupling can settle in several states, so it was started both afresh and from the saved density of a run without the coupling. The start from the density gives the values with the coupling, since it ended 145 meV per Np atom below the fresh start, which had no gap, or one under 0.05 eV. These starts can't rule out a still lower state. Each run that read the density was on the DFT code, and its time includes a repeat of the run that saved it."]}, "run_times": {"relaxation_and_ground_state": ["The learned potential PET-OMat, first guess at the structure, which DFT may not use (15 atoms): 6 s on 4 vCPUs (AMD EPYC).", "r²SCAN+rVV10 single point, 3 runs (15 atoms, spin-polarised): from 2.4 min (3×3×3 k-mesh, light settings) to 14 min (50 k-points, light settings) on 4 vCPUs (Intel Xeon), summing to 20 min.", "r²SCAN+rVV10 single point, 6 runs (spin-polarised): from 2.2 min (15 atoms, 4×4×4 k-mesh, light settings) to 14 min (30 atoms, 32 k-points, light settings) on 16 vCPUs (Intel Xeon), summing to 41 min.", "r²SCAN+rVV10 single point (60 atoms, 16 k-points, spin-polarised, light settings): 35 min on 32 vCPUs (Intel Xeon).", "r²SCAN+rVV10 relaxation, 4 runs (15 atoms, spin-polarised): from 4.1 min (4×4×4 k-mesh, 4 steps) to 8.0 min (100 k-points, 2 steps) on 16 vCPUs (Intel Xeon), summing to 26 min.", "r²SCAN+rVV10 relaxation (30 atoms, 50 k-points, spin-polarised, 2 steps): 6.3 min on 32 vCPUs (Intel Xeon).", "r²SCAN+rVV10 single point, with its SCF unconverged, 4 runs (spin-polarised, light settings): from 2.1 min (15 atoms, 3×3×3 k-mesh) to 24 min (60 atoms, 16 k-points) on 16 vCPUs (Intel Xeon), summing to 46 min.", "r²SCAN+rVV10 relaxation, with its SCF unconverged, 3 runs (spin-polarised): from 2.5 min (15 atoms, 100 k-points) to 5.5 min (30 atoms, 50 k-points) on 16 vCPUs (Intel Xeon), summing to 11 min.", "r²SCAN+rVV10 single point with band energies, 3 runs (15 atoms, spin-polarised): from 2.4 min (3×3×3 k-mesh, bands at 12 k-points) to 4.9 min (100 k-points, bands at 50 k-points) on 16 vCPUs, summing to 11 min.", "r²SCAN+rVV10+SOC single point with band energies (15 atoms, 3×3×3 k-mesh, bands at 12 k-points): 7.3 min on 16 vCPUs (Intel Xeon).", "r²SCAN+rVV10+SOC single point with band energies (15 atoms, 3×3×3 k-mesh, bands at 12 k-points): 13 min on 4 vCPUs (Intel Xeon).", "Together these used 62 vCPU-hours."]}}